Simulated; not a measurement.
{"formula": "FeSiO3", "space_group": "Pbcm", "property": "the elastic constants, and the bulk, shear and Young's moduli", "method": {"name": "small strains, starting from the crystal as relaxed in BLYP", "program": "our DFT code", "run_in": "BLYP", "as_run": ["Our DFT code strained the relaxed crystal, in BLYP."], "in_general": "The cell is strained slightly along each independent direction, its atoms are relaxed, and the elastic constants are read from the stresses, in the ground state's own method and magnetic order. The moduli are Hill's means for a dense polycrystal at 0 K. They say how a perfect crystal gives at first, and nothing of when it yields or breaks. Our DFT code, VASP or ABINIT gives the forces and stresses, and our own scripts fit the constants to them. Outside our DFT code they also relax the atoms, and they correct VASP's stress for its cutoff."}, "notes": ["Our DFT code strained the relaxed crystal, in BLYP."], "caution": "Some of these results are doubtful; see the notes after them.", "values": {"bulk_modulus_in_GPa": null, "shear_modulus_in_GPa": null, "Young's_modulus_in_GPa": null}, "structure": {"cell": {"a": 10.095, "b": 9.147, "c": 5.485}, "sites": [["Fe", "8e", 0.2492, 0.0953, 0.0103], ["Si", "4d", 0.0469, 0.8376, 0.25], ["Si", "4d", 0.4454, 0.6603, 0.25], ["O", "4c", 0.5924, 0.25, 0], ["O", "4c", 0.9117, 0.25, 0], ["O", "4d", 0.1156, 0.3577, 0.25], ["O", "4d", 0.1284, 0.9924, 0.25], ["O", "4d", 0.3594, 0.5085, 0.25], ["O", "4d", 0.3931, 0.1324, 0.25]], "relaxed_in": "BLYP", "starting_structure": "a measured one from the Crystallography Open Database"}, "notes_on_the_results": {"notes": ["Stiffness: a strain of about 1% moves atoms by up to 0.29 Å, too far for the stresses to be taken as linear in it, so there are no reliable elastic constants. The crystal is very soft along that motion, or unstable. Atoms of the site O3 move furthest, one of them roughly along [120], under the strain ε₃ = −1%, ε₆ = +1.5% (x along a and y in the plane of a and b).", "A linear fit to the stresses all the same gives, in GPa, C₁₁ = 135, C₁₂ = 53.6, C₁₃ = 44.9, C₂₂ = 90.1, C₂₃ = 61.5, C₃₃ = 206, C₄₄ = 39.5, C₅₅ = 16.7, C₆₆ = −18.5 (atoms relaxed under strains of about 1%, x along a and y in the plane of a and b). By those the crystal would be mechanically unstable. These numbers may be far off, and don't count as results."]}, "run_times": {"this_calculation": ["Our DFT code, BLYP relaxation in a fixed cell for the elastic constants, 2 runs (80 atoms, 135 k-points, spin-polarised): 40 min (7 steps) and 57 min (9 steps) on 32 vCPUs (AMD EPYC).", "Our DFT code, BLYP relaxation in a fixed cell for the elastic constants, 5 runs (80 atoms, 135 k-points, spin-polarised): from 13 min (1 step) to 3.5 h (8 steps) on 16 vCPUs, summing to 11 h.", "Together these used 231 vCPU-hours."]}}